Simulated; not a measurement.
{"formula": "BaF2", "space_group": "Fm-3m", "property": "the elastic constants, and the bulk, shear and Young's moduli", "method": {"name": "small strains, starting from the crystal as relaxed in r²SCAN+rVV10", "program": "our DFT code", "run_in": "r²SCAN+rVV10", "as_run": ["Our DFT code strained the relaxed crystal, in r²SCAN+rVV10."], "in_general": "The cell is strained slightly along each independent direction, its atoms are relaxed, and the elastic constants are read from the stresses, in the ground state's own method and magnetic order. The moduli are Hill's means for a dense polycrystal at 0 K. They say how a perfect crystal gives at first, and nothing of when it yields or breaks. Our DFT code, VASP or ABINIT gives the forces and stresses, and our own scripts fit the constants to them. Outside our DFT code they also relax the atoms, and they correct VASP's stress for its cutoff."}, "notes": ["Our DFT code strained the relaxed crystal, in r²SCAN+rVV10."], "values": {"bulk_modulus_in_GPa": 64, "shear_modulus_in_GPa": 26, "Young's_modulus_in_GPa": 68}, "structure": {"cell": {"a": 6.163}, "sites": [["Ba", "4a", 0, 0, 0], ["F", "8c", 0.25, 0.25, 0.25]], "relaxed_in": "r²SCAN+rVV10", "starting_structure": "a measured one from the Crystallography Open Database"}, "notes_on_the_results": {"notes": ["Elastic constants in GPa (atoms relaxed under strains of about 1%): C₁₁ = 96.7, C₁₂ = 47.9, C₄₄ = 26.7.", "A polycrystal, by Hill's mean: bulk modulus 64.2 GPa, shear modulus 25.8 GPa, Young's modulus 68.1 GPa, Poisson's ratio 0.32."]}, "run_times": {"this_calculation": ["Our DFT code, r²SCAN+rVV10 relaxation in a fixed cell for the elastic constants, 2 runs (3 atoms, 7×7×7 k-mesh, 3 steps): 13 s each on 4 vCPUs (Intel Xeon)."]}}